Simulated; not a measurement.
{"formula": "BiVO4", "space_group": "I4_1/a", "property": "surface energy and band edges", "of": {"face": "(0 0 1)", "termination": "2 O, with BiV at 0.91 Å beneath it as cut"}, "method": {"name": "r²SCAN on a slab, with HSE06 for the band edges that are marked so", "program": "dft", "known_error": "In our tests on ten faces, ionisation energies were on average 0.4 eV off in HSE06 and 0.8 in r²SCAN, and up to 1.1 and 1.7 too low (MgO), and seven faces' affinities 0.3 and 0.4 eV off on average, and up to 0.9 and 1.2; the surface energy is untested."}, "notes": ["The band edges are the crystal's own, and leave out the face's states in the gap.", "The cut breaks 15.3 Bi–O (2.47 Å) bonds per nm², for the two new faces together.", "The slab is bare and stoichiometric. A learned potential (PET-OMat) chose its cut and starting positions, from which r²SCAN relaxed it, with its middle held. A reconstruction may have been missed.", "The remaining notes are on the crystal's structure and ground state.", "With spin–orbit coupling a gap in r²SCAN is usually too narrow, so it needn't be nearer the real one than the gap without."], "caution": "Some of these results are doubtful; see the notes after them.", "values": {"surface_energy_J_per_m2": 0.49, "ionisation_energy_eV": 7.4, "electron_affinity_eV": 4.98, "ionisation_energy_hse06_eV": 7.9, "electron_affinity_hse06_eV": 4.61, "gap_at_face_eV": 2.29, "empty_surface_states_below_conduction_bottom_eV": 0.13, "tensile_surface_stress_averaged_over_directions_N_per_m": 0.7, "outer_atoms_move_out_from_slab_middle_A": {"O": -0.1}}, "structure": {"origin_choice": 2, "cell": {"a": 5.121, "c": 11.621}, "sites": [["Bi", "4a", 0, 0.25, 0.125], ["V", "4b", 0, 0.25, 0.625], ["O", "16f", 0.1391, 0.0011, 0.7037]], "relaxed_in": "r²SCAN", "starting_structure": "a calculated one from the Materials Project", "slab": {"atoms": 36, "thickness_A": 17.4, "surface_cell": {"a": 5.12, "b": 5.12, "gamma": 90.0}}}, "ground_state": {"method": "r²SCAN", "program": "dft", "energy_above_hull_meV_per_atom": 0, "magnetic_order": "none"}, "notes_on_the_results": {"notes": ["The surface energy isn't converged with thickness: a thinner slab gives 0.43 J/m².", "The surface stress isn't converged with thickness: a thinner slab gives 0.1 N/m.", "The values leave out spin–orbit coupling, which takes the crystal's gap from 2.42 to 2.28 eV, and can move both band edges.", "The remaining notes are on the crystal's structure and ground state.", "The crystal's relaxation began in space group C2/c with 12 atoms in the primitive cell, and ended within 0.03 Å of the higher symmetry of space group I4_1/a.", "Without spin–orbit coupling, a wide gap in r²SCAN of an oxide of Bi is typically within about 10% of the measured edge of absorption."]}, "run_times": {"this_property": ["The learned potential PET-OMat, first guess at the structure, which DFT may not use (12 atoms): 6 s on 4 vCPUs (AMD EPYC).", "The learned potential PET-OMat, screening and relaxations of candidate slabs, 3 runs (at most 128 atoms): from 97 s (1 face) to 11 min (13 faces) on 16 vCPUs, summing to 15 min.", "r²SCAN relaxation in a fixed cell, 6 runs (cell with vacuum): from 42 s (36 atoms, 16 k-points, 5 steps) to 7.8 min (60 atoms, 12 k-points, 9 steps) on 16 vCPUs (AMD EPYC), summing to 18 min.", "r²SCAN single point, 7 runs: from 5 s (12 atoms, 80 k-points) to 25 s (36 atoms, 16 k-points, cell with vacuum) on 4 vCPUs (AMD EPYC), summing to 76 s.", "r²SCAN single point, 5 runs (cell with vacuum): from 22 s (48 atoms, 4 k-points) to 81 s (72 atoms, 9 k-points) on 16 vCPUs, summing to 3.6 min.", "r²SCAN single point with band energies, 3 runs (cell with vacuum): from 47 s (36 atoms, 16 k-points, bands at 38 k-points) to 2.1 min (72 atoms, 9 k-points, bands at 20 k-points) on 16 vCPUs, summing to 4.4 min.", "r²SCAN single point with band energies, 2 runs (12 atoms, bands at 1 k-point): 3 s (75 k-points) and 3 s (4×4×4 k-mesh) on 4 vCPUs (AMD EPYC).", "HSE06 single point with band energies (12 atoms, 75 k-points, bands at 5 k-points): 47 s on 16 vCPUs (Intel Xeon).", "HSE06 single point, 3 runs (cell with vacuum): from 66 s (24 atoms, 9 k-points) to 8.9 min (48 atoms, 4 k-points) on 16 vCPUs (AMD EPYC), summing to 15 min.", "Together these used 15 vCPU-hours.", "These runs were for 3 cuts of its faces together."]}}